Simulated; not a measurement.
{"formula": "BaMo4O8(PO4)2", "space_group": "I-42m", "property": "point defect", "of": {"defect": "N on O's site", "site": ["O", "8i", 0.1291, 0.1291, 0.5865]}, "method": {"name": "HSE06 supercell at one k-point, with the atoms held where r²SCAN left them after a search in PBEsol, and corrected for its size", "program": "VASP 6.6.1, with our DFT code for the band gap and the permittivities, and pydefect 0.10.1 for the correction", "known_error": "Only two deep acceptors' levels were checked, which were 0.06 and 0.13 eV deeper than measured; it binds localised holes less deeply than our study in r²SCAN, by up to 2 eV in the widest gaps."}, "notes": ["Only the nearest neighbours are listed, so longer bonds may be left out.", "The remaining notes are on the crystal's structure and ground state.", "The gap in r²SCAN is typically 20 to 30% too narrow, by our tests."], "caution": "Some of these results are doubtful; see the notes after them.", "structure": {"cell": {"a": 7.475, "c": 11.254}, "sites": [["Ba", "2a", 0, 0, 0], ["Mo", "8i", 0.1219, 0.1219, 0.3697], ["P", "4c", 0, 0.5, 0], ["O", "8i", 0.1291, 0.1291, 0.5865], ["O", "8i", 0.1411, 0.1411, 0.2211], ["O", "16j", 0.1144, 0.3744, 0.9222]], "relaxed_in": "r²SCAN", "starting_structure": "a measured one from the Crystallography Open Database"}, "values": {"host_band_gap_eV": 3.21, "stable_charges": [1, 0, -1], "transition_levels": [{"charges": "+1/0", "above_valence_band_eV": 0.76, "below_conduction_band_eV": 2.45}, {"charges": "0/-1", "above_valence_band_eV": 1.73, "below_conduction_band_eV": 1.48}]}, "ground_state": {"method": "r²SCAN", "program": "our DFT code", "energy_above_hull_meV_per_atom": 0, "magnetic_order": "none"}, "notes_on_the_results": {"notes": ["Charges from +1 to −1 were calculated, in a supercell of 92 atoms whose images lie 10.6 Å apart. There, at one mean-value k-point, away from Γ, VASP relaxed eleven defect structures with PBEsol, and then, with r²SCAN, the best at each charge that the defect held. A relaxation stops, often at its first step in the second functional, once it is predicted to gain under 4 meV more in the first or 8 meV in the second, and that gain is counted. One that runs out of steps may have up to 50 meV left. The size correction (after Kumagai and Oba) uses a static permittivity of 7.6 to 9.0 by axis. Of three sites it is on the one that is lowest at a charge of −1, by 0.13 and 0.34 eV in PBEsol. Its other charges were started only there, and on another site its levels may differ.", "VASP then ran HSE06 on four of the defect's structures and on the perfect cell, with the atoms held. Those are the states that were stable in r²SCAN or might become so, and the hybrid hasn't tested any other charge. The valence-band top is the perfect cell's highest level, moved by r²SCAN's step from its k-point to the true top, and the gap of 3.2 eV is HSE06's by our DFT code.", "As the Fermi level rises through the gap, the defect's charge goes from +1 to 0, then −1. (+1/0) lies 0.76 eV above the valence-band top and 2.45 eV below the conduction-band bottom. (0/−1) lies 1.73 eV above the valence-band top and 1.48 eV below the conduction-band bottom.", "Counting from the valence-band top, the study from r²SCAN's energies, in the same gap, has (+1/0) unsettled at 0.66 eV; (0/−1) at 1.98 eV. That study's energy at a charge of 0 isn't plain r²SCAN's, whose self-interaction tends to spread a carrier. The trapped hole's energy is taken from its orbital, as calculated in the same structure without that carrier.", "At a charge of −1, it has 3 Mo at 1.92 to 2.28 Å, where O had 3 Mo at 1.94 to 2.44 Å. At a charge of 0, with one unpaired electron and 79% of the atoms' spin on two Mo, it has 2 Mo at 1.90 Å, where O had 2 Mo at 1.94 Å. At a charge of +1, it has 2 Mo at 1.87 Å, where O had 2 Mo at 1.94 Å, and lies 0.3 Å off the site.", "At a charge of 0, HSE06 leaves a force of 0.9 eV/Å, net of any in the perfect cell, on an atom, so that state might gain up to some tenths of an eV by relaxing. With self-interaction taken out, the study in r²SCAN traps a hole 1.98 eV from the valence-band top, at a charge of 0. Methods can differ by half an eV or more on such a carrier, even on one structure.", "In the study in r²SCAN, the last hole at a charge of +1 is bound hardly more deeply, if at all, than one that traps itself in the perfect crystal, which gains 0.81 eV with its self-interaction avoided. So it may belong or pass to the host, and that charge may not be stable. In such a compound of Mo, HSE06's gap may be too wide as well as too narrow, and the levels' depths err with it."]}, "run_times": {"this_property": ["Our DFT code, r²SCAN single point (23 atoms, 3×3×3 k-mesh): 10 s on 4 vCPUs (AMD EPYC).", "Our DFT code, HSE06 single point with band energies (23 atoms, 3×3×3 k-mesh, bands at 5 k-points): 2.1 min on 16 vCPUs (AMD EPYC).", "Our DFT code, r²SCAN single point with band energies (23 atoms, 75 k-points, bands at 4 k-points): 17 s on 4 vCPUs (AMD EPYC).", "Our DFT code, r²SCAN DFPT Γ-point phonons, permittivity and Born charges with their ground state (23 atoms, 75 k-points, further k-points of its own for the field's response): 71 s on 16 vCPUs (AMD EPYC).", "pydefect, finite-size charge corrections, 18 runs: 2 to 5 s each on 4 vCPUs (AMD EPYC), summing to 56 s.", "Its runs, timed or not, include those on the perfect crystal, and the semilocal search for the defect's structures."]}}